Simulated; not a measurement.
{"formula": "PbSe", "space_group": "Fm-3m", "property": "the optical frequencies, with the atoms that move in each", "method": {"name": "lattice dynamics at Γ, starting from the crystal as relaxed in MS2", "program": "VASP 6.6.1", "run_in": "MS2", "as_run": ["VASP calculated the vibrations at Γ from displacements in MS2, for the relaxed crystal."], "in_general": "The harmonic frequencies at the zone centre of the primitive cell are calculated in the ground state's own method and magnetic order, for a metal or an insulator. They leave out the longitudinal shift, anharmonicity and the rest of the zone, so they can't show that a crystal is stable. Against 15 or more crystals' measurements, r²SCAN's and HSE06's highest frequency was typically 2 or 3% off, more if soft. Our DFT code gives the force constants, or VASP the forces on displaced atoms, from which our own scripts take them. The scripts impose the crystal's symmetry and the acoustic sum rule, and find the modes."}, "notes": ["VASP calculated the vibrations at Γ from displacements in MS2, for the relaxed crystal."], "values": {"lowest_optical_vibration_at_Γ_in_cm⁻¹": 48, "highest_vibration_at_Γ_without_the_longitudinal_shift_in_cm⁻¹": 48}, "structure": {"cell": {"a": 6.118}, "sites": [["Pb", "4a", 0, 0, 0], ["Se", "4b", 0.5, 0.5, 0.5]], "relaxed_in": "MS2", "starting_structure": "a measured one from the Crystallography Open Database"}, "notes_on_the_results": {"notes": ["Optical vibrations at Γ in cm⁻¹: 48 (×3). Its kinetic energy is 72% Se and 28% Pb. In a polar crystal these are the transverse frequencies.", "Each element's frequency in cm⁻¹, if one of its atoms moved in every primitive cell, all in step, with the other atoms held, as a root mean square over sites and directions: Pb 25 and Se 41. The root mean square of all the frequencies at Γ, with the three acoustic ones as zero, is 34 cm⁻¹."]}, "run_times": {"this_calculation": ["VASP, MS2 forces in one displaced cell for Γ phonons, 4 runs (2 atoms): from 27 s (9×9×9 k-mesh) to 54 s (14×14×14 k-mesh) on 16 vCPUs, summing to 2.7 min."]}}